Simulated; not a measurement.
{"formula": "Ba2ZrTiN4", "space_group": "P4mm", "property": "lattice thermal conductivity", "of": {"temperature_K": 600}, "method": {"name": "the phonons' Boltzmann equation with three-phonon, four-phonon and isotope scattering, and wave-like tunnelling between branches, on forces from r²SCAN", "program": "The DFT code, phono3py 4.13 and FourPhonon 1.3, with our own scripts for the force constants", "known_error": "In our test of r²SCAN near 300 K on 7 crystals with such strongly damped phonons, it was typically a factor of 1.4 from the measured value, and mostly too low."}, "notes": ["Zr and Ti are ordered here on sites with like surroundings, over which a real sample may mix them at random. The conductivity is the ordered model's. Scattering by disorder is left out, so the disordered alloy's may be several times lower, above all where it mixes unlike masses.", "The conductivity is a mean over directions, for the perfect lattice as it is at 0 K, whether or not that survives to this temperature.", "The force constants were fitted to the forces in 140 randomly displaced supercells, with Born charges found by perturbation theory with r²SCAN.", "The strongest bonds set the cubic forces' share, which says little of a loosely held atom.", "The carriers' medians are weighted by the heat that each mode carries, and that of the free path needn't be the product of the other two. These medians follow whichever modes still carry the heat, so more scattering can raise them.", "Branches are counted from the lowest at each wavevector.", "The phonons' mesh has 1,183 wavevectors, and a listed mode's share of the heat is that of all its equivalent wavevectors together. The modes nearest Γ also stand for the longer waves that the mesh misses, so their shares, and those of the lowest frequencies, depend on the mesh.", "Tunnelling between branches is in the conductivity, and is left out of the shares of the heat and of the medians.", "An element's sites are numbered in the order in which the structure lists them.", "Wavevectors q are in the reciprocal axes of the conventional cell.", "The remaining notes are on the crystal's structure and ground state.", "The gap in r²SCAN is typically 20 to 30% too narrow, by our tests."], "caution": "Some of these results are doubtful; see the notes after them.", "structure": {"cell": {"a": 4.066, "c": 8.283}, "sites": [["Ba", "1a", 0, 0, 0], ["Ba", "1b", 0.5, 0.5, 0.3191], ["Zr", "1a", 0, 0, 0.5948], ["Ti", "1b", 0.5, 0.5, 0.7635], ["N", "1a", 0, 0, 0.3531], ["N", "1b", 0.5, 0.5, 0.9816], ["N", "2c", 0.5, 0, 0.6924]], "relaxed_in": "r²SCAN", "starting_structure": "a calculated one from the Open Quantum Materials Database"}, "values": {"conductivity_W_per_m_K": 3.1, "conductivity_by_axis_W_per_m_K": {"a": 3.5, "b": 3.5, "c": 2.4}, "isotopically_pure_conductivity_W_per_m_K": 3.1, "conductivity_in_100_nm_grains_W_per_m_K": 2.4, "conductivity_by_axis_within_one_100_nm_grain_W_per_m_K": {"a": 2.8, "b": 2.8, "c": 1.7}, "frequency_below_which_heat_is_carried_in_100_nm_grains_cm-1": {"50%": 82, "90%": 459}, "percent_of_heat_by_the_lowest_three_branches_in_100_nm_grains": 48, "lattice_thermal_diffusivity_mm2_per_s": 1.4, "isochoric_heat_capacity_MJ_per_m3_K": 2.28, "heat_carriers": {"median_free_path_nm": 12, "median_speed_km_per_s": 2.5, "median_lifetime_ps": 4.8, "percent_of_heat_capacity_that_carries_half_the_heat": 1.5}, "frequency_below_which_heat_is_carried_cm-1": {"50%": 60, "90%": 428}, "percent_of_heat_by_frequency_cm-1": {"0 to 100": 65, "100 to 200": 13, "200 to 300": 5, "300 to 400": 6, "400 to 500": 5, "500 to 600": 4, "over 600": 2}, "percent_of_heat_by_branch": {"1": 26, "2": 17, "3": 16, "4": 3, "5": 5, "6": 2, "7 to 24": 30}, "modes_that_carry_the_most_heat": [{"branch": 1, "at": "q = (1/13, 0, 0)", "equivalent_wavevectors": 4, "frequency_cm-1": 17, "speed_km_per_s": 2.8, "lifetime_ps": 89, "percent_of_heat": 4.8}, {"branch": 3, "at": "q = (1/13, 0, 1/7)", "equivalent_wavevectors": 8, "frequency_cm-1": 43, "speed_km_per_s": 4.9, "lifetime_ps": 13, "percent_of_heat": 3.6}, {"branch": 3, "at": "q = (1/13, 0, 0)", "equivalent_wavevectors": 4, "frequency_cm-1": 34, "speed_km_per_s": 5.1, "lifetime_ps": 16, "percent_of_heat": 3.0}, {"branch": 3, "at": "q = (0, 0, 1/7)", "equivalent_wavevectors": 2, "frequency_cm-1": 28, "speed_km_per_s": 4.8, "lifetime_ps": 32, "percent_of_heat": 2.4}, {"branch": 1, "at": "q = (1/13, 0, 1/7)", "equivalent_wavevectors": 8, "frequency_cm-1": 22, "speed_km_per_s": 2.5, "lifetime_ps": 32, "percent_of_heat": 2.3}, {"branch": 2, "at": "q = (1/13, 0, 1/7)", "equivalent_wavevectors": 8, "frequency_cm-1": 30, "speed_km_per_s": 3.5, "lifetime_ps": 14, "percent_of_heat": 2.0}, {"branch": 1, "at": "q = (1/13, 1/13, 1/7)", "equivalent_wavevectors": 8, "frequency_cm-1": 24, "speed_km_per_s": 2.3, "lifetime_ps": 34, "percent_of_heat": 2.0}, {"branch": 2, "at": "q = (0, 0, 1/7)", "equivalent_wavevectors": 2, "frequency_cm-1": 14, "speed_km_per_s": 2.5, "lifetime_ps": 100, "percent_of_heat": 2.0}], "heat_capacity_weighted_anharmonic_linewidth_percent_of_frequency": 4.2, "cubic_forces_at_classical_thermal_displacements_percent_of_harmonic": 19, "four_phonon_percent_of_heat_carrying_phonons_scattering": 13, "tunnelling_percent_of_conductivity": 10}, "ground_state": {"method": "r²SCAN", "program": "dft", "energy_above_hull_meV_per_atom": 8, "magnetic_order": "none"}, "notes_on_the_results": {"notes": ["The conductivity would be 14% higher without four-phonon scattering, and 1% lower in the relaxation-time approximation.", "Our own correction for the longest sound waves, which phono3py's mesh samples poorly, gives 11% of the conductivity.", "The grains' walls are taken to scatter every phonon. The conductivity in grains includes 0.32 W/(m K) of tunnelling, which was calculated again with the walls' scattering added to the modes' widths. The values by axis within one grain include tunnelling.", "Tunnelling isn't calculated again for the mean values without four-phonon scattering and with one isotope of each element, but is held at 0.32 W/(m K).", "By the fitted force constants, the lowest optical mode at Γ is 79 cm⁻¹, moving the atoms mostly perpendicular to c, with 95% of its kinetic energy on Ba (61% on Ba2 and 34% on Ba1); and the lowest mode of the waves that double the cell, at Z, is 45 cm⁻¹, moving the atoms mostly perpendicular to c, with 40% of its kinetic energy on Ba (22% on Ba1 and 18% on Ba2), 29% on Zr, 17% on N and 14% on Ti. A mode can be low because its atoms are heavy, so these shares needn't show which atom is held most loosely.", "At 600 K its phonons are strongly damped. Heat then also shifts their frequencies, which is left out, and can change the value by a third or more.", "A separate calculation of its harmonic spectrum, by frozen waves, found no imaginary mode at its own wavevectors."]}, "run_times": {"this_property": ["Drawing of randomly displaced supercells: 1 s on 4 vCPUs (AMD EPYC).", "r²SCAN single point, 126 runs: from 12 s (24 atoms, 12 k-points) to 31 s (40 atoms, 2×2×2 k-mesh) on 4 vCPUs (AMD EPYC), summing to 42 min.", "r²SCAN single point, 18 runs: from 8 s (40 atoms, 12 k-points) to 25 s (40 atoms, 3×3×3 k-mesh) on 16 vCPUs (AMD EPYC), summing to 3.3 min.", "r²SCAN DFPT permittivity and Born charges with their ground state (8 atoms, 192 k-points, further k-points of its own for the field's response): 14 s on 16 vCPUs (AMD EPYC).", "phono3py and FourPhonon, phonon Boltzmann transport with three-phonon scattering and randomly sampled four-phonon processes, after a fit of force constants to given forces (8 atoms, 1,183 three-phonon q-points): 2.9 min on 16 vCPUs (AMD EPYC).", "Together these used 4.5 vCPU-hours."]}}